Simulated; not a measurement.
{"formula": "ZnSnAsP", "space_group": "I2_12_12_1", "property": "surface energy and band edges", "of": {"face": "(2 1 1)", "terminations": ["half a plane of As, with Sn at 0.16 Å beneath it as cut", "half a plane of As, with Sn at 0.45 Å beneath it as cut"]}, "method": {"name": "r²SCAN on a slab", "program": "dft"}, "notes": ["The cut leaves half of one plane on each side, and a face that ends in a whole plane can have very different values.", "The cut breaks 2.6 Sn–As (2.60 Å), 2.6 Sn–P (2.54 Å), 2.6 Zn–As (2.46 Å) and 2.6 Zn–P (2.38 Å) bonds per nm², for the two new faces together.", "The slab's two sides differ, so its energy and stress are their means, and any pair of numbers is in the order of the terminations.", "The slab is bare and stoichiometric. A learned potential (PET-OMat) chose its cut.", "The values leave out spin–orbit coupling."], "caution": "Some of these results are doubtful; see the notes after them.", "values": {"mean_surface_energy_J_per_m2": null, "ionisation_energy_eV": null, "electron_affinity_eV": null}, "structure": {"cell": {"a": 5.737, "b": 5.766, "c": 11.557}, "sites": [["Zn", "4c", 0, 0.25, 0.1164], ["Sn", "4c", 0, 0.25, 0.6236], ["As", "4a", 0.779, 0, 0.25], ["P", "4b", 0.25, 0.0169, 0]], "relaxed_in": "r²SCAN", "starting_structure": "a calculated one, made by putting other elements into a structure from the Materials Project or the Crystallography Open Database and relaxing it with the learned potential PET-OMat", "slab": {"atoms": 112, "thickness_A": 17.5, "surface_cell": {"a": 10.79, "b": 14.13, "gamma": 90.2}}}, "ground_state": {"method": "r²SCAN", "program": "dft", "energy_above_hull_meV_per_atom": 5, "magnetic_order": "none"}, "notes_on_the_results": {"notes": ["As cut, the slab has an electric field inside, from a polar cut or from charge that passes between its sides, and it wasn't relaxed. Another termination of this face needn't have one. Such a field tilts a slab's levels, and makes its energy depend on its thickness. So its figures are unreliable, and none is given as a value.", "The remaining notes are on the crystal's structure and ground state.", "At its size, the gap in r²SCAN is typically 20 to 40% too narrow, by our tests, and can be under half the real one."], "on_the_method": {"known_error": "None applies, since it gives no value."}}, "run_times": {"this_property": ["The learned potential PET-OMat, first guess at the structure, which DFT may not use (8 atoms): 8 s on 4 vCPUs (Intel Xeon).", "The learned potential PET-OMat, screening and relaxations of candidate slabs, 4 runs (at most 128 atoms): from 44 s (1 face) to 5.2 min (14 faces) on 16 vCPUs, summing to 8.6 min.", "r²SCAN single point, 34 runs: from 14 s (24 atoms, 12 k-points, cell with vacuum) to 8.8 min (112 atoms, 24 k-points, cell with vacuum) on 16 vCPUs (AMD EPYC), summing to 57 min.", "r²SCAN single point, 7 runs: from 19 s (8 atoms, 140 k-points) to 91 s (16 atoms, 84 k-points) on 4 vCPUs (AMD EPYC), summing to 5.0 min.", "r²SCAN relaxation in a fixed cell, 11 runs (cell with vacuum): from 38 s (24 atoms, 16 k-points, 6 steps) to 2.6 min (64 atoms, 12 k-points, 8 steps) on 16 vCPUs (AMD EPYC), summing to 19 min.", "r²SCAN single point with band energies, 4 runs (64 atoms, cell with vacuum): from 1.9 min to 2.4 min (both of those: 12 k-points, bands at 17 k-points) on 16 vCPUs (AMD EPYC), summing to 8.6 min.", "r²SCAN single point with band energies, 2 runs (8 atoms, bands at 1 k-point): 9 s (75 k-points) and 10 s (5×5×5 k-mesh) on 4 vCPUs (AMD EPYC).", "HSE06 single point with band energies (8 atoms, 75 k-points, bands at 1 k-point): 19 s on 16 vCPUs (AMD EPYC).", "HSE06 single point, 4 runs (cell with vacuum): from 11 min (24 atoms, 12 k-points) to 76 min (48 atoms, 6 k-points) on 16 vCPUs (AMD EPYC), summing to 3.2 h.", "HSE06 single point (48 atoms, 6 k-points, cell with vacuum): 31 min on 32 vCPUs (AMD EPYC).", "Together these used 92 vCPU-hours.", "These runs were for 8 cuts of its faces together."]}}